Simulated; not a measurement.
{"formula": "Zr3Ni2Zn9", "space_group": "Immm", "property": "plasma frequency and Fermi velocity", "method": {"name": "r²SCAN", "program": "The DFT code and BoltzTraP2 26.3.1", "known_error": "In our tests on 28 metals, its plasma frequencies missed the measured ones by 13% in the median and were mostly too high, most of all in the magnets Fe and FeSn, at 1.7 and 2.6 times the measured."}, "notes": ["BoltzTraP2 interpolated the bands from 1151 irreducible k-points. The sums over the Fermi surface are at 300 K, without spin–orbit coupling. The plasma frequency is Drude's, unscreened. All electrons are taken to have one mean free path λ, which isn't calculated. Correlations that make electrons heavier are left out."], "values": {"plasma_frequency_eV": 3.22, "rms_fermi_velocity_1e5_m_per_s": 3.39, "resistivity_times_mean_free_path_1e-16_ohm_m2": 17.5, "lowest_plasma_frequency_eV": 2.18, "highest_plasma_frequency_eV": 3.67, "resistivity_times_mean_free_path_along_best_axis_1e-16_ohm_m2": 13.6, "resistivity_times_mean_free_path_along_worst_axis_1e-16_ohm_m2": 34.1}, "structure": {"cell": {"a": 4.172, "b": 8.854, "c": 11.498}, "sites": [["Zr", "2a", 0, 0, 0], ["Zr", "4i", 0, 0, 0.2992], ["Ni", "4h", 0, 0.1577, 0.5], ["Zn", "2d", 0.5, 0, 0.5], ["Zn", "8l", 0, 0.2792, 0.1332], ["Zn", "8l", 0, 0.3635, 0.3524]], "relaxed_in": "r²SCAN", "starting_structure": "a calculated one from the Alexandria database"}, "ground_state": {"method": "r²SCAN", "program": "dft", "energy_above_hull_meV_per_atom": 30, "magnetic_order": "none"}, "notes_on_the_results": {"notes": ["The plasma frequency is 3.67 eV along c, 3.58 along a and 2.18 along b, with a root mean square of 3.22. On their own k-mesh, these sums have 0.52 states per eV and atom at the Fermi level.", "The resistivity times λ is 13.6 × 10⁻¹⁶ Ω m² along c, 14.5 along a and 34.1 along b, with a harmonic mean of 17.5."]}, "run_times": {"this_property": ["r²SCAN single point with band energies, 7 runs (14 atoms, 288 k-points): from 17 s (bands at 76 k-points) to 56 s (bands at 1,151 k-points) on 16 vCPUs, summing to 3.5 min.", "BoltzTraP2, band interpolation and Boltzmann transport, 4 runs (14 atoms, 8 bands): from 3 s (76 irreducible k-points) to 8 s (1,151 irreducible k-points) on 4 vCPUs (AMD EPYC), summing to 19 s.", "Together these used 58 vCPU-minutes."]}}